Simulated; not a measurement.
{"formula": "SrCaRhGa", "space_group": "R3m", "property": "optical response and colour of a metal", "method": {"name": "r²SCAN+rVV10", "program": "dft", "known_error": "In our tests on 21 metals, its reflectance near 633 nm missed the measured one by 4 percentage points in the median, but by 19 to 28 in copper, TiN and AuAl₂, and in an earlier test by 38 in VN."}, "notes": ["The spectrum is that of independent particles, without local fields or spin–orbit coupling. The free electrons' damping isn't calculated, but taken as 0.1 eV. The transitions between bands are smeared by 0.1 eV, and their lifetimes, which would smooth peaks and dips, are left out.", "A reflectance is a flat surface's at normal incidence, and the colour is that of its mirror reflection in daylight. They and ε are means over polarisations. The film is free-standing and has that mean ε, and the sunlight is AM1.5G. The sphere is far smaller than the wavelength, and a value for a range is a mean over photon energy. The dip is the lowest clear local minimum from 390 to 750 nm, and its place is only rough.", "Local fields would change ε most for light polarised perpendicular to its layers.", "The lowest plasmon is taken as the first energy at which ε₁ rises through zero with an ε₂ under 2, or under 5 if that zero is sharp. The strongest peak of energy loss can lie far higher."], "values": {"unscreened_plasma_energy_of_free_electrons_eV": 4.03, "least_unscreened_plasma_energy_over_polarisations_eV": 3.47, "polarisation_of_plasmon_and_onset": "across c", "lowest_plasmon_eV": 5.86, "interband_onset_eV": null, "reflectance_percent": {"450 nm": 52, "550 nm": 51, "633 nm": 50, "650 nm": 49}, "permittivity_at_633_nm": {"ε1": -4.2, "ε2": 10}, "dip_in_reflectance": {"wavelength_nm": 670, "reflectance_percent": 48}, "interband_ε2": {"0.5 eV": 87, "0.75 eV": 24, "1 eV": 11, "1.25 eV": 9.2, "1.5 eV": 12, "2 eV": 9.8, "3 eV": 4.8, "5 eV": 2.6}, "plasmonic_quality_−ε1/ε2_at_633_nm": 0.41, "colour_CIELAB": {"L*": 77, "a*": 2, "b*": -1, "C*": 2}, "sunlight_absorbed_by_an_opaque_piece_percent": 39, "daylight_through_a_10_nm_film_percent": 43, "width_of_hyperbolic_range_eV": 0.0, "absorption_of_a_small_sphere_in_water_um2_per_um3": {"400 to 700 nm": 30, "700 to 1350 nm": 12}, "mean_interband_ε2_from_800_to_2500_nm": 22}, "structure": {"cell": {"a": 4.249, "c": 23.137}, "sites": [["Sr", "3a", 0, 0, 0], ["Ca", "3a", 0, 0, 0.1739], ["Rh", "3a", 0, 0, 0.4252], ["Ga", "3a", 0, 0, 0.7594]], "relaxed_in": "r²SCAN+rVV10", "starting_structure": "a calculated one from the Alexandria database"}, "ground_state": {"method": "r²SCAN+rVV10", "program": "dft", "energy_above_hull_meV_per_atom": 60, "magnetic_order": "none"}, "notes_on_the_results": {"notes": ["The free electrons' plasma energy is 4.03 eV (4.3 across c and 3.5 along c). The plasmon is given for light polarised across c, where the crystal conducts best. With the transitions between bands, the lowest plasmon lies at 5.86 eV, where that polarisation's ε₁ rises through zero and ε₂, with the free electrons' part, is 1.8. By axis, the lowest plasmons are: 5.86 eV across c and none under 8 eV (a zero at 1.71 eV is too damped) along c.", "Up to 8 eV, the mean ε₂ of the transitions between bands has a local peak of 13 at 1.4 eV. For light polarised across c, the ε₂ of the transitions between bands is already over 1 at 0.3 eV, the lowest energy that is looked at, so no onset is given. A clear window, in which it stays under 1 just above the plasmon, is looked for only where the plasmon lies under 5 eV.", "At 633 nm, by axis, ε is −7.8 + 12i across c and 3.0 + 6.1i along c. Depending on the polarisation, it reflects 62% across c and 28% along c, a contrast of 34 points.", "Between 0.5 and 5 eV, a small sphere of it in water absorbs with its most prominent peak at 4.28 eV, where its cross-section for each volume is 105 μm² per μm³ and ε is −1.9 + 2.7i for the polarisation that absorbs most. The sphere's plasmon needs ε₁ near −3.5 and a small ε₂.", "From 4.37 eV to 5.86 eV, ε₁ is negative for one polarisation and positive for another, and that is the widest of several such stretches. But to count as hyperbolic it has to be larger in size than ε₂ in both, and no such range is 0.05 eV wide. Within that stretch it comes nearest at 4.64 eV, where ε is −1.2 + 2.2i across c and 1.0 + 2.8i along c."]}, "run_times": {"this_property": ["r²SCAN+rVV10 single point with independent-particle optics (4 atoms, 500 k-points, 75 bands, k·p interpolation between the k-points): 51 s on 4 vCPUs (AMD EPYC)."]}}